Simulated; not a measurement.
{"formula": "FeCrIrO6", "space_group": "P-31c", "property": "lattice thermal conductivity", "of": {"temperature_K": 600}, "method": {"name": "the phonons' Boltzmann equation with three-phonon, four-phonon and isotope scattering but none by electrons or spins, and wave-like tunnelling between branches, on forces from r²SCAN+U", "program": "The DFT code, phono3py 4.13 and FourPhonon 1.3, with our own scripts for the force constants", "known_error": "In our test on six metals, against the lattice's part in published calculations that have the electrons' scattering, three came within 15% and three were about 2 to 4 times too high, and four carbides and nitrides that we checked for their high values were 4 to 9 times too high."}, "notes": ["The crystal is taken as perfectly ordered, and any mixing of its elements on one kind of site, as in a solid solution, would usually lower the conductivity, and greatly if their masses differ widely.", "The conductivity is a mean over directions, for the perfect lattice as it is at 0 K, whether or not that survives to this temperature.", "The force constants were fitted to the forces in 78 randomly displaced supercells, without the long-range forces of Born charges, which need a gap.", "The forces are those of the ferrimagnetic state that was calculated, at 0 K. Heat that the spins carry is left out, and so is their scattering of phonons. That scattering would lower the lattice's part, above all where the spins are disordered.", "The strongest bonds set the cubic forces' share, which says little of a loosely held atom.", "The carriers' medians are weighted by the heat that each mode carries, and that of the free path needn't be the product of the other two. These medians follow whichever modes still carry the heat, so more scattering can raise them.", "Branches are counted from the lowest at each wavevector.", "The phonons' mesh has 405 wavevectors, and a listed mode's share of the heat is that of all its equivalent wavevectors together. The modes nearest Γ also stand for the longer waves that the mesh misses, so their shares, and those of the lowest frequencies, depend on the mesh.", "Tunnelling between branches is in the conductivity, and is left out of the shares of the heat and of the medians.", "The heat capacity and the diffusivity too are the vibrations' alone.", "The supercells' electrons are smeared by 0.2 eV, which weakens any anomaly that comes from the Fermi surface.", "Wavevectors q are in the reciprocal axes of the conventional cell.", "The values leave out spin–orbit coupling.", "The remaining notes are on the crystal's structure and ground state.", "The magnetic orders were compared without spin–orbit coupling, which is strong on Ir, and can change which is lowest.", "r²SCAN+U can choose the wrong magnetic order, or give one to a crystal that really has none."], "caution": "Some of these results are doubtful; see the notes after them.", "structure": {"cell": {"a": 4.92, "c": 8.798}, "sites": [["Fe", "2b", 0, 0, 0], ["Cr", "2c", "1/3", "2/3", 0.25], ["Ir", "2d", "2/3", "1/3", 0.25], ["O", "12i", 0.0012, 0.3429, 0.6285]], "relaxed_in": "r²SCAN+U (U = 2.5 eV on Fe and 1 eV on Cr)", "starting_structure": "a calculated one from the Alexandria database"}, "values": {"conductivity_W_per_m_K": 3.0, "conductivity_by_axis_W_per_m_K": {"a": 2.9, "b": 2.9, "c": 3.1}, "isotopically_pure_conductivity_W_per_m_K": 3.0, "conductivity_in_100_nm_grains_W_per_m_K": 2.5, "conductivity_by_axis_within_one_100_nm_grain_W_per_m_K": {"a": 2.5, "b": 2.5, "c": 2.6}, "frequency_below_which_heat_is_carried_in_100_nm_grains_cm-1": {"50%": 83, "90%": 225}, "percent_of_heat_by_the_lowest_three_branches_in_100_nm_grains": 65, "lattice_thermal_diffusivity_mm2_per_s": 0.79, "isochoric_heat_capacity_MJ_per_m3_K": 3.73, "heat_carriers": {"median_free_path_nm": 10, "median_speed_km_per_s": 3.1, "median_lifetime_ps": 2.8, "percent_of_heat_capacity_that_carries_half_the_heat": 0.79}, "frequency_below_which_heat_is_carried_cm-1": {"50%": 74, "90%": 200}, "percent_of_heat_by_frequency_cm-1": {"0 to 50": 25, "50 to 100": 45, "100 to 150": 12, "150 to 200": 8, "200 to 250": 3, "250 to 300": 1, "300 to 350": 2, "over 350": 4}, "percent_of_heat_by_branch": {"1": 24, "2": 22, "3": 24, "4": 3, "5": 6, "6": 3, "7 to 54": 18}, "modes_that_carry_the_most_heat": [{"branch": 1, "at": "q = (1/9, 0, 1/5)", "equivalent_wavevectors": 12, "frequency_cm-1": 35, "speed_km_per_s": 3.0, "lifetime_ps": 18, "percent_of_heat": 7.0}, {"branch": 3, "at": "q = (1/9, 0, 0)", "equivalent_wavevectors": 6, "frequency_cm-1": 57, "speed_km_per_s": 6.2, "lifetime_ps": 6.9, "percent_of_heat": 6.6}, {"branch": 3, "at": "q = (0, 0, 1/5)", "equivalent_wavevectors": 2, "frequency_cm-1": 43, "speed_km_per_s": 5.5, "lifetime_ps": 25, "percent_of_heat": 5.8}, {"branch": 2, "at": "q = (1/9, 0, 0)", "equivalent_wavevectors": 6, "frequency_cm-1": 35, "speed_km_per_s": 4.0, "lifetime_ps": 12, "percent_of_heat": 4.7}, {"branch": 3, "at": "q = (1/9, 0, 1/5)", "equivalent_wavevectors": 12, "frequency_cm-1": 74, "speed_km_per_s": 5.8, "lifetime_ps": 2.8, "percent_of_heat": 4.0}, {"branch": 2, "at": "q = (1/9, 0, 1/5)", "equivalent_wavevectors": 12, "frequency_cm-1": 41, "speed_km_per_s": 3.7, "lifetime_ps": 5.7, "percent_of_heat": 3.3}, {"branch": 1, "at": "q = (1/9, 0, 0)", "equivalent_wavevectors": 6, "frequency_cm-1": 27, "speed_km_per_s": 3.1, "lifetime_ps": 8.9, "percent_of_heat": 2.2}, {"branch": 2, "at": "q = (2/9, 0, 1/5)", "equivalent_wavevectors": 12, "frequency_cm-1": 66, "speed_km_per_s": 3.5, "lifetime_ps": 4.5, "percent_of_heat": 1.8}], "heat_capacity_weighted_anharmonic_linewidth_percent_of_frequency": 3.9, "cubic_forces_at_classical_thermal_displacements_percent_of_harmonic": 22, "four_phonon_percent_of_heat_carrying_phonons_scattering": 6, "tunnelling_percent_of_conductivity": 16}, "ground_state": {"method": "r²SCAN+U", "program": "dft", "energy_above_hull_meV_per_atom": 90, "magnetic_order": "ferrimagnetic"}, "notes_on_the_results": {"notes": ["In r²SCAN+U the crystal has no gap, or one of under 0.1 eV. Heat that electrons carry, which is most of a good metal's, is left out, and so is their scattering of phonons. In our test, InAs, InSb and black phosphorus, whose calculated gaps are under 0.1 eV, came within 13% of their measured conductivities. Cu, TiC and θ-TaN came within 15% of the lattice's part in published calculations that have that scattering, but W was 4 times as high. Al was about 2 to 3.5 times as high as published even without it. TiN, HfN, TaC and NbC, which were checked for their high values, were 4 to 9 times as high as published lattice parts.", "The conductivity would be 6% higher without four-phonon scattering, and 1% higher in the relaxation-time approximation.", "Our own correction for the longest sound waves, which phono3py's mesh samples poorly, gives 12% of the conductivity.", "The grains' walls are taken to scatter every phonon. The conductivity in grains includes 0.46 W/(m K) of tunnelling, which was calculated again with the walls' scattering added to the modes' widths. The values by axis within one grain include tunnelling.", "Tunnelling isn't calculated again for the mean values without four-phonon scattering and with one isotope of each element, but is held at 0.46 W/(m K).", "By the fitted force constants, the lowest optical mode at Γ is 105 cm⁻¹, moving the atoms mostly perpendicular to c, with 68% of its kinetic energy on Ir, 20% on O and 11% on Cr; and the lowest mode of the waves that double the cell, at A, is 68 cm⁻¹, moving the atoms mostly perpendicular to c, with 54% of its kinetic energy on Ir, 22% on O, 12% on Cr and 12% on Fe. A mode can be low because its atoms are heavy, so these shares needn't show which atom is held most loosely.", "A separate calculation of its harmonic spectrum, by frozen waves, found no imaginary mode at its own wavevectors.", "The remaining notes are on the crystal's structure and ground state.", "The Cr ions lie on a symmetry axis and, by a rough count from the net moment, may have their d level partly filled, and no run started from a Jahn–Teller distortion that alternates from ion to ion. So r²SCAN+U could have missed a gap that needs such a distortion, or an order of the orbitals or charges.", "The crystal comes out as a metal with its U, which suits insulators: a U favours moments, and an order of charges or orbitals that would open a gap can be missed.", "Spin–orbit coupling takes the ground state's density of states at the Fermi level from 0.11 to 0.16 per eV per atom."]}, "run_times": {"this_property": ["Drawing of randomly displaced supercells: 3 s on 4 vCPUs (Intel Xeon).", "r²SCAN+U single point, 82 runs (spin-polarised): from 33 s (54 atoms, 3×3×3 k-mesh) to 4.7 min (90 atoms, 48 k-points) on 16 vCPUs, summing to 2.5 h.", "phono3py and FourPhonon, phonon Boltzmann transport with three-phonon scattering and randomly sampled four-phonon processes, after a fit of force constants to given forces (18 atoms, 405 three-phonon q-points): 4.1 min on 16 vCPUs (Intel Xeon).", "Together these used 41 vCPU-hours."]}}